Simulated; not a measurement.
{"formula": "RuPd4Pt5", "space_group": "P4/mmm", "property": "relaxed structure and formation energy", "method": {"name": "r²SCAN", "program": "dft", "known_error": "On alloys and other crystals with few anions or none in our tests, it missed measured formation enthalpies by 0.05 eV per atom and volumes by 1.5% on average. Its competing phases and elements may have used any of our builds. Put on one zero, their energies agreed within 0.13 meV per atom in nine of ten, but about one magnetic run in fifty ended in another state."}, "notes": ["A learned potential took the relaxation's first steps, and DFT finished it. No distortion of lower symmetry was looked for, except any that an order of spins or orbitals brings, so the crystal may be unstable against one.", "The values with spin–orbit coupling rest on a further run, with no atom moved and the spins started along c. All the others leave it out.", "The hull is built from a list of measured and predicted phases of these elements, in the same method. Most of those were relaxed by a learned potential and then loosely by DFT, which in a few left the potential's cell as it was.", "In our tests the cohesive energies of 22 transition metals missed by 0.4 eV per atom on average, and a compound carries its elements' errors in proportion.", "The states at the Fermi level are averaged over about 0.1 eV.", "A label such as Pd1 counts that element's sites, in the structure's order.", "The formation energy is relative to hcp Ru, fcc Pd (ferromagnetic in r²SCAN, unlike the real metal; the moments lower that metal by about 10 meV per Pd atom) and fcc Pt.", "Our list of phases has no other structure of this formula, so none was compared."], "caution": "Some of these results are doubtful; see the notes after them.", "structure": {"cell": {"a": 2.754, "c": 19.682}, "sites": [["Ru", "1a", 0, 0, 0], ["Pd", "2g", 0, 0, 0.1972], ["Pd", "2g", 0, 0, 0.3996], ["Pt", "1d", 0.5, 0.5, 0.5], ["Pt", "2h", 0.5, 0.5, 0.0945], ["Pt", "2h", 0.5, 0.5, 0.299]], "relaxed_in": "r²SCAN", "before_relaxation": {"source": "a calculated one from the Alexandria database", "space_group": "P4/mmm", "cell": {"a": 2.78, "c": 19.814}, "sites": [["Ru", "1a", 0, 0, 0], ["Pd", "2g", 0, 0, 0.1971], ["Pd", "2g", 0, 0, 0.3995], ["Pt", "1d", 0.5, 0.5, 0.5], ["Pt", "2h", 0.5, 0.5, 0.0946], ["Pt", "2h", 0.5, 0.5, 0.2988]]}}, "values": {"formation_energy_eV_per_atom": -0.029, "energy_above_hull_meV_per_atom": 10, "cohesive_energy_eV_per_atom": 5.14, "band_gap_eV": 0.0, "states_at_fermi_level_per_eV_per_atom": 1.47, "unenhanced_sommerfeld_coefficient_mJ_per_K2_per_mol_of_atoms": 3.47, "density_g_per_cm3": 16.71, "volume_Å3_per_atom": 14.92, "magnetic_order": "antiferromagnetic", "kind_of_order_is_decided_in_this_method": false, "net_moment_μB_per_formula_unit": 0.0, "formation_energy_with_spin_orbit_eV_per_atom": -0.038, "band_gap_with_spin_orbit_eV": 0.0, "states_at_fermi_level_with_spin_orbit_per_eV_per_atom": 1.49, "dimensions_of_bonding": 3, "is_polar": false, "nearest_neighbours_Å": {"Ru–Pt": 2.69, "Pd–Pd": 2.75, "Pt–Pt": 2.75}, "neighbours": {"Ru": "8 Pt at 2.69 Å and 4 Ru at 2.75 Å [cuboctahedron]", "Pd1": "4 Pd at 2.75 Å and 8 Pt (4 at 2.79 and 4 at 2.81 Å) [cuboctahedron]", "Pd2": "4 Pd at 2.75 Å and 8 Pt (4 at 2.77 and 4 at 2.78 Å) [cuboctahedron]", "Pt1": "4 Pt at 2.75 Å and 8 Pd at 2.77 Å [cuboctahedron]", "Pt2": "4 Ru at 2.69 Å, 4 Pt at 2.75 Å and 4 Pd at 2.81 Å [cuboctahedron]", "Pt3": "4 Pt at 2.75 Å and 8 Pd (4 at 2.78 and 4 at 2.79 Å) [cuboctahedron]"}, "shortest_distances_of_other_pairs_Å": {"Ru–Pd": 3.88}, "lowest_mixture_of_other_formulas": [{"formula": "PdPt", "space_group": "R-3m", "share_of_atoms": 0.8, "formation_energy_eV_per_atom": -0.04, "structure_is_from": "the Materials Project"}, {"formula": "RuPt", "space_group": "P4/nmm", "share_of_atoms": 0.2, "formation_energy_eV_per_atom": -0.037, "structure_is_from": "Alexandria"}], "energy_above_that_mixture_meV_per_atom": 10}, "notes_on_the_results": {"notes": ["The magnetic order is undecided, since the lowest states are too close to rank with confidence. DFT often gives a metal weak moments that the real one lacks, so this one's may not be real.", "The moments vanish in a run with spin–orbit coupling, so the magnetic order that is given may exist only without it."]}, "run_times": {"relaxation_and_ground_state": ["The learned potential PET-MAD, first guess at the structure, which DFT may not use (10 atoms): 14 s on 4 vCPUs (AMD EPYC).", "r²SCAN single point, 17 runs (10 atoms): from 13 s (64 k-points, spin-polarised) to 85 s (288 k-points, spin-polarised, light settings) on 4 vCPUs (AMD EPYC), summing to 11 min.", "r²SCAN single point, 20 runs (spin-polarised): from 15 s (10 atoms, 676 k-points) to 45 s (20 atoms, 338 k-points) on 16 vCPUs, summing to 10 min.", "r²SCAN relaxation, 3 runs (10 atoms): from 15 s (676 k-points, 4 steps) to 20 s (242 k-points, spin-polarised, 5 steps) on 16 vCPUs (AMD EPYC), summing to 53 s.", "r²SCAN single point, 2 runs (20 atoms, 169 k-points, spin-polarised, light settings): 91 to 96 s each on 16 vCPUs (AMD EPYC).", "r²SCAN single point with band energies (20 atoms, 338 k-points, bands at 115 k-points, spin-polarised): 80 s on 16 vCPUs (AMD EPYC).", "r²SCAN single point with density of states (20 atoms, 121 k-points, 968-point k-mesh for the density of states, spin-polarised): 58 s on 16 vCPUs (AMD EPYC).", "r²SCAN+SOC single point with density of states, 2 runs (20 atoms, 121 k-points, 968-point k-mesh for the density of states): 2.3 to 3.8 min each on 16 vCPUs (AMD EPYC).", "r²SCAN+SOC single point with density of states (20 atoms, 121 k-points, 968-point k-mesh for the density of states): 38 min on 32 vCPUs (AMD EPYC).", "Together these used 27 vCPU-hours."]}}